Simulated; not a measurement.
{"title": "A matched pair for the selective deposition of HfO₂: Hf(MeCp)₂Me(OMe), with EtOH as the inhibitor, on Cu(111) and on HfO₂", "precursor": "Hf(MeCp)₂Me(OMe) [methoxo(methyl)bis(methylcyclopentadienyl)hafnium]", "inhibitor": "EtOH [ethanol]", "co-reactant": "H₂O [water]", "series": ["Selective deposition: each precursor, after EtOH [ethanol], on two surfaces. The first is bare Cu(111), and the second is amorphous HfO₂ with 6.7 OH per nm²", "Selective deposition: Hf(MeCp)₂Me(OMe) [methoxo(methyl)bis(methylcyclopentadienyl)hafnium], after each inhibitor, on two surfaces. The first is bare Cu(111), and the second is amorphous HfO₂ with 6.7 OH per nm²"], "method": "Plane-wave PAW DFT, on periodic slabs. Learned potentials quenched any glass and proposed the poses and paths, and r²SCAN+rVV10 refined the lowest, so it gives the structures, bond lengths and charges. The other functionals' energies are single points on those structures, with hybrids only where the slab has a gap. A lower pose or path may exist, and only a few sorts of first reaction were searched. On a layer those were up to three sorts at what is left of the surface, and one attack on the inhibitor.", "known_errors": "Such calculations failed our test of whether they predict a measured selectivity. A kinetic rule, which we fixed beforehand, turned their energies into a call of growth on one surface, on the other, or with no selectivity. It was right for 22 of 50 published cases (44%), where always saying “no selectivity” is right for 25. Of the 25 selective cases it got 6 and had 3 backwards, and it called 9 of the other 25 selective. Where all the functionals agreed it was right for 19 of 38. On 24 further cases it got 11, as does that same guess. This tests the slabs, the energies and that rule together, and says nothing of any one energy's accuracy. The simpler comparisons of rates that are given here weren't tested themselves, and neither they nor the methods' agreement should be read as a forecast of whether or where a film grows. Each surface is one small, ideal patch, which is taken to stay as it is. A rate is that of the most reactive site that was found, however scarce, so a face with few such sites can seem as reactive as one with many. Steps, grain boundaries, dirt, later reactions, the precursor's decomposition in the gas and the growth of nuclei are left out, so a ratio of first steps' rates isn't a film's selectivity. This method's transition states missed our check against measurements: r²SCAN+rVV10 put 18 of 19, mostly of small molecules on silicon and metals, lower against the gas than experiments do, and was off by 0.38 eV on average (76% of their mean size, or 3.7 decades in a rate at 250 °C), and rev-vdW-DF2 by 0.30 eV (59%). A second check judged r²SCAN+rVV10's mean errors by pass marks that we fixed beforehand. Its measurements are mostly of small molecules, and its desorptions mostly of weakly bound ones, near 200 K. The 55 free-energy barriers to desorption from metals were 22% off, mostly too high, which passes, but is no better than guessing one value for all (rev-vdW-DF2 was 30% off, mostly too low, and misses). Without Au and Ag r²SCAN+rVV10's error is 32%, which would miss. The 31 on bare oxides and graphite were 18% off, which passes (rev-vdW-DF2 was 29% off, and misses). The 20 prefactors of desorption were 1.5 decades off, mostly too high, which only just passes, but is no better than guessing one value for all. The 16 free-energy barriers to a first reaction on metals were 26% off, mostly too low, which misses (rev-vdW-DF2 was 26% off, mostly too low, and misses). The 14 free-energy barriers to a layer's decomposition on metals were 51% off, mostly too high, which misses, and is no better than guessing one value for all (rev-vdW-DF2 was 50% off, and misses). The worst was four times too high, in a perfect layer that left its fragments no free site, and 3 more layers gave no value. The 10 chances that a precursor reacts at a collision were 4.2 decades off, too high in 8, which misses, and is no better than guessing one value for all (rev-vdW-DF2 was 4.0 decades off, too high in 8, and misses). About half of those references are our estimates from the dose that saturates a face, whereas the calculation is for its best site. The 12 chances that H₂ or CH₄ reacts at a collision with a metal were 1.6 decades off, too high in 12, which passes (rev-vdW-DF2 was 1.0 decades off, too high in 10, and passes). The 43 full layers' densities were 27% off, which misses. On metals the outcome was right for 42 of 43 molecules that react on heating, and 18 of 27 that leave whole, which misses. Another 5 of its slowest cases hadn't ended. No rate was checked for a precursor of Mo, Ru or Hf, on a native oxide, or for any precursor on a layer.", "definitions": "Energies are electronic ones, in eV, with no zero-point term. A binding energy, a top and a reaction energy count from the surface and the molecule apart, and are negative where they lie lower. A reaction's top is its highest saddle, or what stands in for one, and its products may lie higher still. Its barrier is that top above the whole molecule's bound state, as it's given. No barrier was searched between that state and the gas or a path's start, so the desorption barrier is taken as the binding's size. A reaction's values are those of the site where its path was followed, and its product may lie lower at another. A table of the fastest reaction's rates takes each method's own fastest at each temperature. But on a layer each reaction's way in from the gas was followed too, and gives the top where it's the harder step. A layer's loss counts from the intact layer, with any co-reactant apart. It's that of one of the better-held molecules, so a weaker one may go sooner, and the last ones later. A method that has no value for it is given r²SCAN+rVV10's in the fates. Those and the uptakes are a freshly dosed layer's, before any co-reactant. A star marks what is bound to the surface, and ·H a molecule or ligand that has taken up a hydrogen.", "rates": {"about": "Rates are by transition-state theory, from each named method's energies on r²SCAN+rVV10's structures, with a value for each temperature. The spread is the range of the methods' logarithms. rev-vdW-DF2 and optB88-vdW are close kin, so their agreement shows little. Gases are ideal, with their translation, rigid rotation, symmetry number and spin. Calculated vibrations are r²SCAN+rVV10's harmonic ones, of the whole molecule and of the surface's light atoms that it engages. A small imaginary one counts as real, and any under 50 cm⁻¹ is raised to that. Estimated vibrations come from a rule of ours, which turns a gas's rigid motions into soft vibrations and is fitted to calculated ones, so their prefactors are only typical ones. On 919 calculated states, most of them outside that fit, it misses the free energy's thermal part by 12% on average (about 13-fold in a rate at 280 °C), and by far more with bulky ligands, so it's shifted to match a like calculated state where there is one. For a bulky precursor that is bonded or reacting on an insulator's layer, that shift instead comes from fits of ours to how tightly its structure is held, made on about 4,000 calculated states. With each face left out in turn, they miss those states' thermal part by 5% on average (about threefold in a rate at 250 °C). They're less sure in the most crowded states, and at a top that is no saddle. On a conductor's layer the same fits are used, and are less sure, since they were made on insulators. They're corrected there by half of their mean miss on the clean face, for that precursor or else for others. Every site is taken to cover 0.2 nm², to match the calculated one, to ignore its neighbours and to trap each molecule that strikes it while it's empty. Desorption follows from that by detailed balance. “At once” marks a constant over kT/h, about 10¹³ s⁻¹, where this theory fails and no spread is given. A reaction's rate is how fast an unreacted site is converted for good, if that were its only reaction. A product can fall back until its by-product leaves, or until a further step uses it up, which is assumed to take a second. Only the time that a site spends unreacted is counted, so a rate can exceed that step's. A layer's group that leaves as a molecule counts as lost only once it's in the gas. An H atom that splits off an arriving molecule on a metal is assumed not to return. The rate includes the wait for a molecule, so it can't exceed the collisions, and methods that all reach that limit may still differ on the barrier. Tunnelling, other conformers and a weakly bound molecule's free gliding are left out, so the spread isn't the whole error. These are single steps on an ideal face, and not rates of growth.", "celsius": [150, 250, 350], "pressures_Pa": {"precursor": 10, "inhibitor": 100, "co-reactant": 100}}, "surfaces": {"Cu(111)": {"is": "bare Cu(111)", "work_function_eV": {"r²SCAN+rVV10": 4.94}}, "HfO₂": {"is": "amorphous HfO₂ with 6.7 OH per nm²", "note": "This is one patch of 1.2 nm² of one glass, whose sites differ from each other and from other patches'.", "slab's_band_edges_from_the_vacuum_eV": {"r²SCAN+rVV10": {"highest_filled": -5.69, "lowest_empty": -1.4}, "HSE06-D3(BJ)": {"highest_filled": -6.39, "lowest_empty": -1.07}}}}, "precursor_on_the_clean_surfaces": {"Cu(111)": {"cell": "1.48 nm², 108 atoms before the gas, 3×3 k-points and 540 eV", "whole_molecule": {"held_by": "no bond or hydrogen bond, going by distances", "shortest_distances_Å": {"its H to the face's Cu": 1.98}, "bader_charge_of_the_bound_molecule_e": 0.03, "binding_energy_eV": {"r²SCAN+rVV10": -1.19, "rev-vdW-DF2": -0.87, "optB88-vdW": -1.08, "spread": "0.32 eV (27%)"}, "vibrations": "calculated", "desorption": {"log10_prefactor_per_second_at_250_C": 18.1, "log10_rate_constant_per_second": {"r²SCAN+rVV10": [4.6, 7.2, 9.0], "rev-vdW-DF2": [8.3, 10.2, 11.5], "optB88-vdW": [5.9, 8.3, 9.8], "spread": [3.7, 3.0, 2.5]}}}, "fastest_reaction_by_r²SCAN+rVV10_at_250_C": {"equation": "Hf(MeCp)₂Me(OMe) → C₁₄H₁₉HfO* + H*, by C–H scission", "doubts": ["Some of these results are doubtful; see the notes after them."], "sort": "scission of one of its C–H bonds", "lengths_at_its_top_Å": {"C–H, parting": 1.7}, "bader_charge_of_the_gas's_atoms_at_its_end_e": -0.62, "reaction_energy_eV": {"r²SCAN+rVV10": -1.23, "rev-vdW-DF2": -0.53, "optB88-vdW": -0.6, "spread": "0.70 eV (57%)"}, "vibrations": "calculated", "log10_prefactor_per_second_at_250_C": 10.9, "notes_on_the_results": {"doubts": ["By r²SCAN+rVV10 at 250 °C its H could return within a second, so its rate holds only if that H is carried off.", "Its reaction energy is that of a lower form of the product, to which no way was calculated."]}}, "other_reactions": [{"equation": "Hf(MeCp)₂Me(OMe) → Hf(MeCp)₂(OMe)* + Me*", "doubts": ["Some of these results are doubtful; see the notes after them."], "notes_on_the_results": {"doubts": ["Its top is a constrained structure, and no saddle.", "At 250 °C its product mostly falls back."]}}]}}, "inhibitor_on_the_clean_surfaces": {"Cu(111)": {"cell": "0.88 nm², 64 atoms before the gas, 4×4 k-points and 540 eV", "whole_molecule": {"held_by": "1 bond between its O and the face's Cu", "shortest_distances_Å": {"its O to the face's Cu": 2.19}, "bader_charge_of_the_bound_molecule_e": 0.0, "binding_energy_eV": {"r²SCAN+rVV10": -0.65, "rev-vdW-DF2": -0.46, "optB88-vdW": -0.53, "spread": "0.19 eV (29%)"}, "vibrations": "calculated", "desorption": {"log10_prefactor_per_second_at_250_C": 15.9, "log10_rate_constant_per_second": {"r²SCAN+rVV10": [9.3, 10.6, 11.4], "rev-vdW-DF2": [11.5, 12.3, 12.9], "optB88-vdW": [10.6, 11.7, 12.3], "spread": [2.2, 1.7, 1.5]}}}, "fastest_reaction_by_r²SCAN+rVV10_at_250_C": {"equation": "EtOH → OEt* + H*, by O–H scission", "doubts": ["Some of these results are doubtful; see the notes after them."], "sort": "scission of its O–H bond", "lengths_at_its_top_Å": {"O–H, parting": 1.39}, "bader_charge_of_the_gas's_atoms_at_its_end_e": -0.89, "barrier_eV": {"r²SCAN+rVV10": 1.13, "rev-vdW-DF2": 1.17, "optB88-vdW": 1.22, "spread": "0.09 eV (8%)"}, "top_eV": {"r²SCAN+rVV10": 0.48, "rev-vdW-DF2": 0.71, "optB88-vdW": 0.69, "spread": "0.23 eV (48%)"}, "reaction_energy_eV": {"r²SCAN+rVV10": -0.92, "rev-vdW-DF2": -0.46, "optB88-vdW": -0.5, "spread": "0.46 eV (50%)"}, "vibrations": "calculated", "log10_prefactor_per_second_at_250_C": 12.9, "notes_on_the_results": {"doubts": ["By r²SCAN+rVV10 at 250 °C its H could return within a second, so its rate holds only if that H is carried off.", "Its reaction energy is that of a lower form of the product, to which no way was calculated."]}}, "log10_rate_of_the_fastest_reaction_per_site_per_second": {"r²SCAN+rVV10": [-2.1, -1.3, -0.7], "rev-vdW-DF2": [-4.8, -3.4, -2.5], "optB88-vdW": [-4.6, -3.3, -2.4], "spread": [2.7, 2.1, 1.8]}, "other_reactions": [{"equation": "EtOH → C₂H₅O* + H*, by C–H scission", "doubts": ["Some of these results are doubtful; see the notes after them."], "r²SCAN+rVV10": {"top_eV": 0.69, "reaction_energy_eV": 0.14}, "notes_on_the_results": {"doubts": ["Its reaction energy is that of a lower form of the product, to which no way was calculated."]}}]}, "HfO₂": {"cell": "1.19 nm², 105 atoms before the gas, 1×1 k-points and 540 eV", "whole_molecule": {"held_by": "1 bond between its O and the face's Hf and 1 hydrogen bond between its H and the face's O", "shortest_distances_Å": {"its O to the face's Hf": 2.28, "its H to the face's O": 1.73}, "its_most_stretched_bond": "O–H, by 4%", "bader_charge_of_the_bound_molecule_e": 0.01, "binding_energy_eV": {"r²SCAN+rVV10": -1.2, "rev-vdW-DF2": -1.04, "optB88-vdW": -1.2, "HSE06-D3(BJ)": -1.16, "ωB97M-V": -1.21, "spread": "0.17 eV (14%)"}, "vibrations": "calculated", "desorption": {"log10_prefactor_per_second_at_250_C": 17.5, "log10_rate_constant_per_second": {"r²SCAN+rVV10": [4.4, 7.0, 8.6], "rev-vdW-DF2": [6.4, 8.5, 10.0], "optB88-vdW": [4.5, 7.0, 8.7], "HSE06-D3(BJ)": [4.9, 7.3, 9.0], "ωB97M-V": [4.4, 6.9, 8.6], "spread": [2.0, 1.6, 1.4]}}}, "fastest_reaction_by_r²SCAN+rVV10_at_250_C": {"equation": "OH* + EtOH → OEt* + H₂O", "sort": "condensation of its O–H with the face's O–H group", "lengths_at_its_top_Å": {"O–H, parting": 1.18, "H–O, forming": 1.24, "Hf–O, forming": 2.22}, "barrier_eV": {"r²SCAN+rVV10": 0.57, "rev-vdW-DF2": 0.54, "optB88-vdW": 0.59, "HSE06-D3(BJ)": 0.59, "ωB97M-V": 0.67, "spread": "0.13 eV (23%)"}, "top_eV": {"r²SCAN+rVV10": -0.63, "rev-vdW-DF2": -0.51, "optB88-vdW": -0.61, "HSE06-D3(BJ)": -0.58, "ωB97M-V": -0.53, "spread": "0.12 eV (19%)"}, "reaction_energy_with_the_by_product_in_the_gas_eV": {"r²SCAN+rVV10": -0.07, "rev-vdW-DF2": -0.04, "optB88-vdW": -0.09, "HSE06-D3(BJ)": -0.12, "ωB97M-V": -0.05, "spread": "0.08 eV"}, "desorption_barrier_of_the_by_product_eV": {"r²SCAN+rVV10": 0.97, "rev-vdW-DF2": 0.82, "optB88-vdW": 0.91, "HSE06-D3(BJ)": 0.85, "ωB97M-V": 0.98, "spread": "0.16 eV (16%)"}, "vibrations": "calculated", "log10_prefactor_per_second_at_250_C": 13.0}, "log10_rate_of_the_fastest_reaction_per_site_per_second": {"rev-vdW-DF2": [5.2, 4.8], "optB88-vdW": [4.9, 5.2], "HSE06-D3(BJ)": [5.4, 5.2], "ωB97M-V": [4.4, 4.9]}, "other_reactions": [{"equation": "EtOH → OEt* + H*, by O–H scission", "r²SCAN+rVV10": {"top_eV": -0.63, "reaction_energy_eV": -1.04}, "notes_on_the_results": {"doubts": ["At 250 °C its product mostly falls back."]}}]}}, "inhibitor_layers": {"Cu(111)": {"form": "a layer of C₂H₅O from EtOH, held by O–Cu bonds (EtOH → C₂H₅O* + ½ H₂)", "molecules_in_the_cell": 7, "height_Å": 4.3, "bonds_to_the_face": {"O–Cu": {"for_each_molecule": 3.0, "mean_Å": 2.03}}, "share_of_the_face_hidden_from_above": 0.85, "widest_opening_from_above_Å": 1.5, "widest_opening_with_one_missing_Å": 2.9, "energy_of_adding_the_first_eV": {"r²SCAN+rVV10": -0.61, "rev-vdW-DF2": -0.32, "optB88-vdW": -0.41, "spread": "0.29 eV (48%)"}, "loss_by_heat": {"equation": "C₂H₅O* → C₂H₄O + H*", "top_eV": {"r²SCAN+rVV10": 1.1, "rev-vdW-DF2": 1.02, "optB88-vdW": 1.06, "spread": "0.08 eV (7%)"}, "reaction_energy_with_the_by_product_in_the_gas_eV": {"r²SCAN+rVV10": 1.18, "rev-vdW-DF2": 0.93, "optB88-vdW": 1.08, "spread": "0.25 eV (21%)"}, "vibrations": "calculated", "log10_rate_per_molecule_per_second": {"r²SCAN+rVV10": [2.8, 4.9, 6.3], "rev-vdW-DF2": [3.7, 5.6, 6.9], "optB88-vdW": [3.3, 6.6]}}, "loss_by_H₂O": {"equation": "C₂H₅O* + H₂O → EtOH + OH*", "doubts": ["Some of these results are doubtful; see the notes after them."], "top_eV": {"r²SCAN+rVV10": -0.16, "rev-vdW-DF2": -0.13, "optB88-vdW": -0.18, "spread": "0.05 eV (31%)"}, "reaction_energy_with_the_by_product_in_the_gas_eV": {"r²SCAN+rVV10": 0.48, "rev-vdW-DF2": 0.4, "optB88-vdW": 0.47, "spread": "0.08 eV (17%)"}, "vibrations": "calculated", "log10_rate_per_molecule_per_second": {"r²SCAN+rVV10": [1.3, 2.4, 2.9], "rev-vdW-DF2": [2.3, 3.0, 3.1], "optB88-vdW": [1.5, 2.5, 3.1], "spread": [1.0, 0.6, 0.2]}, "notes_on_the_results": {"doubts": ["This is of H₂O's binding. The face has rearranged under the bound molecule, in that 2 of its Cu–O bonds parted. The binding includes that, and no barrier to it was searched for."]}}}, "HfO₂": {"form": "a layer of C₂H₅O from EtOH, held by O–Hf bonds, in place of some of the face's OH (EtOH + OH* → C₂H₅O* + H₂O)", "molecules_in_the_cell": 7, "molecules_per_nm2": 5.9, "height_Å": 2.4, "bonds_to_the_face": {"O–Hf": {"for_each_molecule": 1.7, "mean_Å": 2.14}}, "share_of_the_face_hidden_from_above": 0.85, "widest_opening_from_above_Å": 3.0, "widest_opening_with_one_missing_Å": 3.3, "face's_protons_left_in_the_cell": {"O–H": 1}, "energy_of_adding_the_first_eV": {"r²SCAN+rVV10": -0.16, "rev-vdW-DF2": -0.15, "optB88-vdW": -0.19, "HSE06-D3(BJ)": -0.18, "ωB97M-V": -0.16, "spread": "0.04 eV (25%)"}, "loss_by_heat": {"equation": "C₂H₅O* + H* → EtOH", "top_eV": {"r²SCAN+rVV10": 0.56, "rev-vdW-DF2": 0.48, "optB88-vdW": 0.5, "HSE06-D3(BJ)": 0.57, "ωB97M-V": 0.62, "spread": "0.14 eV (25%)"}, "reaction_energy_with_the_by_product_in_the_gas_eV": {"r²SCAN+rVV10": 1.13, "rev-vdW-DF2": 0.88, "optB88-vdW": 1.02, "HSE06-D3(BJ)": 1.08, "ωB97M-V": 1.12, "spread": "0.25 eV (22%)"}, "vibrations": "calculated", "log10_rate_per_molecule_per_second": {"r²SCAN+rVV10": [5.6, 8.0, 9.4], "rev-vdW-DF2": [8.4, 9.7, 10.4], "optB88-vdW": [6.9, 8.9, 10.0], "HSE06-D3(BJ)": [6.2, 8.4, 9.5], "ωB97M-V": [5.7, 7.9, 9.1], "spread": [2.8, 1.8, 1.3]}, "notes_on_the_results": {"doubts": ["The step C₂H₅O* + H* → EtOH uses up a cell's 1 remaining acidic H, so by itself it can take at most 1 of its 7 molecules, and only thins the layer."]}}, "loss_by_H₂O": {"equation": "C₂H₅O* + H₂O → EtOH + OH*", "top_eV": {"r²SCAN+rVV10": -0.39, "rev-vdW-DF2": -0.26, "optB88-vdW": -0.33, "HSE06-D3(BJ)": -0.23, "ωB97M-V": -0.32, "spread": "0.16 eV (41%)"}, "reaction_energy_with_the_by_product_in_the_gas_eV": {"r²SCAN+rVV10": 0.16, "rev-vdW-DF2": 0.16, "optB88-vdW": 0.26, "HSE06-D3(BJ)": 0.21, "ωB97M-V": 0.21, "spread": "0.10 eV (62%)"}, "vibrations": "calculated", "log10_rate_per_molecule_per_second": {"r²SCAN+rVV10": [3.8, 5.2, 5.0], "rev-vdW-DF2": [4.8, 4.5, 4.1], "optB88-vdW": [3.3, 4.5, 4.5], "HSE06-D3(BJ)": [4.3, 4.2, 3.9], "ωB97M-V": [3.2, 4.5]}}}}, "precursor_on_a_full_layer": {"Cu(111)": {"note": "These take the layer as given, though r²SCAN+rVV10 doesn't show it to stay at 150 or 250 or 350 °C.", "cell": "1.48 nm², with 164 atoms in the slab and its layer, 2×2 k-points and a cutoff of 540 eV", "not_searched": ["The clean face's reaction Hf(MeCp)₂Me(OMe) → C₁₄H₁₉HfO* + H*, by C–H scission wasn't searched here."], "whole_molecule": {"held_by": "no bond or hydrogen bond, going by distances", "shortest_distances_Å": {"its Hf to an inhibitor's H": 3.26}, "height_of_its_Hf_above_the_undisturbed_layer's_highest_heavy_atom_Å": 3.8, "bader_charge_of_the_bound_molecule_e": 0.0, "binding_energy_eV": {"r²SCAN+rVV10": -0.64, "rev-vdW-DF2": -0.55, "optB88-vdW": -0.84, "spread": "0.29 eV (45%)"}, "vibrations": "estimated", "desorption": {"log10_rate_constant_per_second": {"r²SCAN+rVV10": [12.5, "at once", "at once"], "rev-vdW-DF2": ["at once", "at once", "at once"], "optB88-vdW": [10.0, 11.7, 12.8]}}}, "log10_rate_of_the_fastest_reaction_per_site_per_second": {"r²SCAN+rVV10": [-12.8, -11.2, -10.1], "rev-vdW-DF2": [-15.3, -13.3, -11.9], "optB88-vdW": [-10.5, -9.4, -8.6], "spread": [4.8, 3.9, 3.3]}, "other_reactions": [{"equation": "Hf(MeCp)₂Me(OMe) → Hf(MeCp)₂(OMe)* + Me*", "doubts": ["Some of these results are doubtful; see the notes after them."], "r²SCAN+rVV10": {"reaction_energy_eV": 0.65}, "notes_on_the_results": {"doubts": ["It rises to its products, with no saddle.", "At 250 °C its product mostly falls back.", "Its product has a HfC₁₃H₁₇O with no bond to the face or the layer. Whether that would stay wasn't calculated.", "The search moved inhibitors by up to 2.5 Å across the face, and the energies include that. No barrier to those moves was calculated, so the layer may block more than this shows."]}}]}, "HfO₂": {"note": "These take the layer as given, though r²SCAN+rVV10 doesn't show it to stay at 150 or 250 or 350 °C.", "cell": "1.19 nm², with 147 atoms in the slab and its layer, 1×1 k-points and a cutoff of 540 eV", "not_searched": ["The clean face's reaction Hf(MeCp)₂Me(OMe) → Hf(MeCp)₂(OMe)* + Me* wasn't searched here."], "whole_molecule": {"held_by": "no bond or hydrogen bond, going by distances", "shortest_distances_Å": {"its H to an inhibitor's H": 2.15}, "height_of_its_Hf_above_the_undisturbed_layer's_highest_heavy_atom_Å": 1.1, "bader_charge_of_the_bound_molecule_e": 0.0, "binding_energy_eV": {"r²SCAN+rVV10": -0.84, "rev-vdW-DF2": -0.72, "optB88-vdW": -1.14, "HSE06-D3(BJ)": -0.91, "ωB97M-V": -1.02, "spread": "0.42 eV (50%)"}, "vibrations": "estimated", "desorption": {"log10_prefactor_per_second_at_250_C": 18.8, "log10_rate_constant_per_second": {"r²SCAN+rVV10": [10.1, 11.8, 12.9], "rev-vdW-DF2": [11.5, 12.9, "at once"], "optB88-vdW": [6.5, 8.9, 10.5], "HSE06-D3(BJ)": [9.3, 11.1, 12.3], "ωB97M-V": [7.9, 10.0, 11.4], "spread": [5.0, 4.0, null]}}}, "log10_rate_of_the_fastest_reaction_per_site_per_second": {"r²SCAN+rVV10": [-28.9, -24.2, -21.0], "rev-vdW-DF2": [-29.0, -24.3, -21.0], "optB88-vdW": [-24.6, -20.7, -18.1], "HSE06-D3(BJ)": [-29.1, -24.4, -21.1], "ωB97M-V": [-27.7, -23.3, -20.2], "spread": [4.5, 3.7, 3.0]}, "other_reactions": [{"equation": "O–H* + Hf(MeCp)₂Me(OMe) → O–Hf(MeCp)₂(OMe)* + CH₄", "doubts": ["Its way in between the inhibitors wasn't followed all the way from the gas, and may have a higher point.", "Some of these results are doubtful; see the notes after them."], "notes_on_the_results": {"doubts": ["Its saddle wasn't followed down to the reactants and the products.", "The search drew one of the face's own O atoms 3.8 Å up, and the energies include that. No barrier to that was calculated.", "The search drew one of the face's own O atoms 3.8 Å up in the products, and the energies include that. No barrier to that was calculated.", "Other bonds changed too, or an inhibitor was pushed up, and the energies include that."]}}, {"equation": "[C₂H₅O]* + Hf(MeCp)₂Me(OMe) → Me* + [C₂H₅O]Hf(MeCp)₂(OMe), where the inhibitor's group is in square brackets", "doubts": ["Its way in between the inhibitors wasn't followed all the way from the gas, and may have a higher point.", "Some of these results are doubtful; see the notes after them."], "notes_on_the_results": {"doubts": ["Other bonds changed too, or an inhibitor was pushed up, and the energies include that."]}}]}}, "precursor_on_a_layer_with_one_molecule_missing": {"Cu(111)": {"note": "These take the layer as given, though r²SCAN+rVV10 doesn't show it to stay at 150 or 250 or 350 °C.", "cell": "1.48 nm², with 156 atoms in the slab and its layer, 2×2 k-points and a cutoff of 540 eV", "doubts": ["Some of these results are doubtful; see the notes after them."], "not_searched": ["The clean face's reaction Hf(MeCp)₂Me(OMe) → C₁₄H₁₉HfO* + H*, by C–H scission wasn't searched here.", "The products of scission of its Hf–Me bond didn't keep their bonds as DFT relaxed them."], "whole_molecule": {"held_by": "no bond or hydrogen bond, going by distances", "shortest_distances_Å": {"its H to the face's Cu": 2.64}, "height_of_its_Hf_above_the_undisturbed_layer's_highest_heavy_atom_Å": 1.9, "bader_charge_of_the_bound_molecule_e": -0.02, "binding_energy_eV": {"r²SCAN+rVV10": -0.95, "rev-vdW-DF2": -0.78, "optB88-vdW": -1.17, "spread": "0.39 eV (41%)"}, "vibrations": "estimated", "desorption": {"log10_prefactor_per_second_at_250_C": 18.8, "log10_rate_constant_per_second": {"r²SCAN+rVV10": [8.8, 10.7, 12.0], "rev-vdW-DF2": [10.8, 12.3, "at once"], "optB88-vdW": [6.1, 8.6, 10.2], "spread": [3.7, null]}}}, "fastest_reaction_by_r²SCAN+rVV10_at_250_C": {"equation": "[C₂H₅O]* + Hf(MeCp)₂Me(OMe) → Me* + [C₂H₅O]Hf(MeCp)₂(OMe), where the inhibitor's group is in square brackets", "doubts": ["Some of these results are doubtful; see the notes after them."], "sort": "an attack at the O that anchors the inhibitor, with a ligand going to the face's Cu", "lengths_at_its_top_Å": {"Hf–C, parting": 2.36, "Hf–O, forming": 2.62}, "barrier_eV": {"r²SCAN+rVV10": 1.15, "rev-vdW-DF2": 1.19, "optB88-vdW": 1.22, "spread": "0.07 eV (6%)"}, "reaction_energy_with_the_by_product_in_the_gas_eV": {"r²SCAN+rVV10": -0.54, "rev-vdW-DF2": -0.59, "optB88-vdW": -0.51, "spread": "0.08 eV (15%)"}, "desorption_barrier_of_the_by_product_eV": {"r²SCAN+rVV10": 0.81, "rev-vdW-DF2": 0.64, "optB88-vdW": 1.01, "spread": "0.37 eV (46%)"}, "vibrations": "estimated", "log10_prefactor_per_second_at_250_C": 10.4, "notes_on_the_results": {"doubts": ["Its saddle wasn't followed down to the reactants and the products."]}}, "log10_rate_of_the_fastest_reaction_per_site_per_second": {"r²SCAN+rVV10": [-7.4, -6.9, -6.5], "rev-vdW-DF2": [-9.9, -8.9, -8.2], "optB88-vdW": [-5.6, -5.4, -5.2], "spread": [4.3, 3.5, 3.0]}, "notes_on_the_results": {"doubts": ["The search moved inhibitors by up to 2.9 Å across the face, and the energies include that. No barrier to those moves was calculated, so the layer may block more than this shows."]}}, "HfO₂": {"note": "These take the layer as given, though r²SCAN+rVV10 doesn't show it to stay at 150 or 250 or 350 °C.", "cell": "1.19 nm², with 141 atoms in the slab and its layer, 1×1 k-points and a cutoff of 540 eV", "not_searched": ["The clean face's reaction Hf(MeCp)₂Me(OMe) → Hf(MeCp)₂(OMe)* + Me* wasn't searched here."], "whole_molecule": {"held_by": "no bond or hydrogen bond, going by distances", "shortest_distances_Å": {"its H to the face's Hf": 2.69}, "height_of_its_Hf_above_the_undisturbed_layer's_highest_heavy_atom_Å": 0.3, "bader_charge_of_the_bound_molecule_e": 0.0, "binding_energy_eV": {"r²SCAN+rVV10": -0.96, "rev-vdW-DF2": -0.81, "optB88-vdW": -1.23, "HSE06-D3(BJ)": -1.03, "ωB97M-V": -1.11, "spread": "0.42 eV (44%)"}, "vibrations": "estimated", "desorption": {"log10_prefactor_per_second_at_250_C": 18.8, "log10_rate_constant_per_second": {"r²SCAN+rVV10": [8.7, 10.6, 11.9], "rev-vdW-DF2": [10.4, 12.0, 13.1], "optB88-vdW": [5.4, 8.0, 9.7], "HSE06-D3(BJ)": [7.8, 9.9, 11.3], "ωB97M-V": [6.9, 9.2, 10.7], "spread": [5.0, 4.0, 3.4]}}}, "fastest_reaction_by_r²SCAN+rVV10_at_250_C": {"equation": "O–H* + Hf(MeCp)₂Me(OMe) → O–Hf(MeCp)₂(OMe)* + CH₄", "doubts": ["Some of these results are doubtful; see the notes after them."], "sort": "exchange of its Me with the face's O–H", "lengths_at_its_top_Å": {"O–H, parting": 1.12, "Hf–C, parting": 2.41, "H–C, forming": 1.48, "Hf–O, forming": 2.34}, "barrier_eV": {"r²SCAN+rVV10": 2.56, "rev-vdW-DF2": 2.6, "optB88-vdW": 2.5, "HSE06-D3(BJ)": 2.53, "ωB97M-V": 2.64, "spread": "0.14 eV (5%)"}, "reaction_energy_with_the_by_product_in_the_gas_eV": {"r²SCAN+rVV10": -0.33, "rev-vdW-DF2": -0.13, "optB88-vdW": -0.65, "HSE06-D3(BJ)": -0.4, "ωB97M-V": -0.4, "spread": "0.52 eV (158%)"}, "desorption_barrier_of_the_by_product_eV": "The products lie under 0.1 eV higher apart than where the path ended, which may be a strained state.", "vibrations": "estimated", "log10_prefactor_per_second_at_250_C": 11.7, "notes_on_the_results": {"doubts": ["Other bonds changed too, or an inhibitor was pushed up, and the energies include that."]}}, "log10_rate_of_the_fastest_reaction_per_site_per_second": {"r²SCAN+rVV10": [-22.5, -18.9, -16.3], "rev-vdW-DF2": [-24.8, -20.7, -17.8], "optB88-vdW": [-18.6, -15.6, -13.6], "HSE06-D3(BJ)": [-21.3, -17.9, -15.5], "ωB97M-V": [-21.7, -18.2, -15.8], "spread": [6.2, 4.2]}, "other_reactions": [{"equation": "O–H* + Hf(MeCp)₂Me(OMe) → O–Hf(MeCp)₂Me* + MeOH", "doubts": ["Some of these results are doubtful; see the notes after them."], "r²SCAN+rVV10": {"reaction_energy_with_the_by_product_in_the_gas_eV": 2.09}, "notes_on_the_results": {"doubts": ["Other bonds changed too, or an inhibitor was pushed up, and the energies include that."]}}]}}, "comparison": {"about": "These are calculated steps on ideal slabs, and no forecast of whether or where a film grows, even where the methods agree. A rule that we built on such steps called 22 of 50 published cases of selective deposition rightly (44%), where always saying “no selectivity” gets 25. What follows comes from the same states as the rates above. The precursor's uptake is how often an empty site gains it for at least a second. Where the bound molecule stays that long, every collision is assumed to count, less any that a calculated saddle before that state turns back. Otherwise it's the collisions times the chance of its likeliest reaction that leaves its central atom there. It has a range where a product can fall back or carry that atom off, or where the whole molecule, if it ignored its neighbours, would fill most sites but leaves within a second, as the further step that uses that state up takes a second or no time. Where r²SCAN+rVV10 has a by-product leave within that second, its calculated exit is the further step, and gives no range. By our own criterion the inhibitor stays where a lone molecule takes the layer's form within 100 s at 100 Pa, and then can't return to the gas within a second. A form that loses an H to a metal, or an acidic one to a bare metallic nitride's N or a metal's adsorbed O (whose hop to the metal is assumed), stays instead unless it's over 0.2 eV uphill in free energy, with that H adsorbed or gone as H₂ at 0.1 Pa, and always where we lack the H's energy. The layer is then taken to be complete, unless heat removes one of its molecules, or takes one over the top of a scission on a metal (other than a β hydrogen's), within a second, which may only thin it, and the precursor then has no rate. Nor has it where a form that wouldn't last crosses such a top, or loses one of two fragments other than H, sooner than it returns to the gas. Otherwise, where no form stays the surface is taken to be clean, though a few molecules may still break there, and where only another form does, whose layer wasn't calculated, the precursor has no rate. A layer is full by our own cut-off on what a further molecule gains, and a missing molecule's site is as it was before the inhibitor came. Further bonds, cross-links and reactions of a molecule's leftover ligands are left out, and only a few sorts of loss were searched. A form that has given off a by-product is assumed not to return, though on a hydroxylated oxide it might, by taking a neighbouring OH's proton.", "the_inhibitor's_fate": {"Cu(111)": {"r²SCAN+rVV10": ["reacts too slowly to stay", "thins or decomposes", "thins or decomposes"], "rev-vdW-DF2": ["reacts too slowly to stay", "doesn't stay", "doesn't stay"], "optB88-vdW": ["reacts too slowly to stay", "reacts too slowly to stay", "doesn't stay"]}, "HfO₂": {"r²SCAN+rVV10": ["is thinned by heat", "is thinned by heat", "is thinned by heat"], "rev-vdW-DF2": ["is thinned by heat", "is thinned by heat", "is thinned by heat"], "optB88-vdW": ["is thinned by heat", "is thinned by heat", "is thinned by heat"], "HSE06-D3(BJ)": ["is thinned by heat", "is thinned by heat", "is thinned by heat"], "ωB97M-V": ["is thinned by heat", "is thinned by heat", "is thinned by heat"]}}, "log10_of_the_precursor's_uptake_on_Cu(111)_over_that_on_HfO₂": {"without the inhibitor": {"r²SCAN+rVV10": ["-5.3 to 1.2", "-3.3 to 1.7", "-2.9 to 1.4"], "rev-vdW-DF2": ["-7.8 to 0.4", "-6.5 to 0.2", "-5.3 to 0.3"], "optB88-vdW": ["-10.3 to -1.0", "-9.7 to -0.9", "-6.5 to -0.9"], "spread": [5.0, 6.4, 3.6]}}, "at_250_C": {"the inhibitor": "By r²SCAN+rVV10, on Cu(111) the inhibitor thins or decomposes, and on HfO₂ it is thinned by heat. On Cu(111) the layer's form lasts only if the H that it loses is carried off. On Cu(111) heat removes a better-held molecule of the layer in about 10^-5 s (C₂H₅O* → C₂H₄O + H*, +1.2 eV). What that leaves can differ from the calculated gap. On Cu(111) H₂O removes a better-held molecule of the layer in about 10^-2 s (C₂H₅O* + H₂O → EtOH + OH*, +0.5 eV). What that leaves can differ from the calculated gap. On HfO₂ heat removes a better-held molecule of the layer in about 10^-8 s (C₂H₅O* + H* → EtOH, +1.1 eV), but that uses up the acidic H, and so only thins it. What that leaves can differ from the calculated gap. On HfO₂ H₂O removes a better-held molecule of the layer in about 10^-5 s (C₂H₅O* + H₂O → EtOH + OH*, +0.2 eV). What that leaves can differ from the calculated gap. By rev-vdW-DF2, on Cu(111) it doesn't stay. By optB88-vdW, on Cu(111) it reacts too slowly to stay.", "without the inhibitor": "By r²SCAN+rVV10, on Cu(111) the precursor is taken up by reacting (Hf(MeCp)₂Me(OMe) → C₁₄H₁₉HfO* + H*, by C–H scission), at about 10^-2 s⁻¹, or at very roughly 10^3 s⁻¹ if the product of another path (Hf(MeCp)₂Me(OMe) → Hf(MeCp)₂(OMe)* + Me*), which can fall back, is used up at once. On Cu(111) that holds only if the H that it loses doesn't return. On HfO₂ the precursor is taken up by reacting (O–H* + Hf(MeCp)₂Me(OMe) → O–Hf(MeCp)₂Me* + MeOH), at about 10^1 s⁻¹. On HfO₂ that reaction may have an easier way than the one that is given, so the rate may be too low. Its calculated uptake is left undecided between the two by all 3 methods."}}, "run_times": {"about": "Measured hours of all the calculations that this pair draws on, most of which other records share. A card is a GPU.", "programs": ["dft", "dft", "PET-MAD-S 1.6.0", "dft-python", "simple-dftd3 1.7"], "r²SCAN+rVV10": {"core_hours": 2854.11}, "rev-vdW-DF2": {"core_hours": 263.47}, "optB88-vdW": {"core_hours": 250.65}, "HSE06-D3(BJ)": {"core_hours": 71.42, "card_hours": 0.25}, "ωB97M-V": {"core_hours": 384.66, "card_hours": 0.55}, "searches, and other runs": {"core_hours": 1165.87, "card_hours": 0.38}}}